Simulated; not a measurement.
{"step": "HF* → F* + H*", "face": "D0₂₃-ZrAl₃(110)", "about": "Part of a network of reactions for the thermal atomic layer deposition of ZrAl3 on itself. The slab was cut from the crystal at rev-vdW-DF2's lattice (a = 4.007, c = 17.296 Å), and is 8.6 Å thick, with its lowest 57% of atoms held and Al outermost. In rev-vdW-DF2 it had the lowest surface energy of 26 endings of 5 low-index faces that aren't polar, each in its smallest cell, at chemical potentials midway between those of the film's equilibria with its two neighbouring solids. In rev-vdW-DF2's tests of this slab with Cl, CO and an adatom, a finer k-mesh than the energies' moved an energy of adsorption by up to 0.03 eV (1.9%), a wider cell (where the site was the same) by 0.01 eV (0.7%), and more held layers by 0.05 eV (3.6%), where the percentages are of those energies' mean size. The film is taken to be this form of the crystal, though it may grow in another, or be amorphous.", "method": "Plane-wave PAW DFT in our DFT code. rev-vdW-DF2 made the structures and vibrations, from starts that learned potentials proposed, and r²SCAN+rVV10, optB88-vdW and RPBE are single points on those structures. optB88-vdW is close kin to rev-vdW-DF2, so their agreement shows little, and RPBE has no dispersion, so it binds large fragments too weakly. A star marks what is adsorbed. Each fragment is alone in its cell on a clean face, where a film that grows is crowded and rough. Energies are electronic, with no zero-point energy unless they say so. The slab is Al66Zr18, with its lowest 48 atoms held, in a cell of 1.47 nm² by 25 Å, with a dipole correction. Its k-mesh is 2×2 shifted for structures and 3×3 shifted for energies, which are extrapolated from a Gaussian smearing of 0.2 eV. Each energy had a search for lower electronic states. rev-vdW-DF2's also tested for a magnet, and the other methods have spin only where it found one. Wavenumbers are with the slab held still, so by the reduced mass the stretch of a bond to one of its atoms is too low, by up to about half where that atom is much the lighter. Reactants and products are each at their lowest found, and apart, from runs that aren't among those timed here. Free molecules and solids were relaxed in rev-vdW-DF2 too, in cells and meshes of their own, and each method has one cutoff for them and the slab. Atoms count as bonded within 1.22 times the sum of their covalent radii plus 0.1 Å, and hollows of different stacking aren't told apart.", "search": "The learned potential PET-MAD began 18 scans and 40 guesses with the bonds half made, and refined the lowest, which it also tried at 24 other places. Another learned potential climbed from 32 copies of the lowest tops. DFT tried 4 of the lowest paths, and a lower one may exist. Moves between sites and conformers are taken to be faster than the step. One calculator jumped between all these structures, which is the likely cause of any warning on its trajectory's energy.", "known_errors": ["Against 15 barriers of small molecules on Ru, Rh, Ir and NiAl, derived from measurements (three are those of functionals that match molecular beams, one of them RPBE), the mean absolute error was 0.41 eV (46% of the mean size) in rev-vdW-DF2, 0.50 (55%) in r²SCAN+rVV10, 0.35 (39%) in optB88-vdW and 0.16 (18%) in RPBE. On average rev-vdW-DF2 put the 7 from the gas 0.56 eV (77%) too low, the 5 splittings on the surface 0.29 eV (31%) too low and the 3 recombinations 0.28 eV (22%) too high. In rev-vdW-DF2, 29 differences between them of over 0.2 eV (0.87 on average) were 58% off, and 86% had the right sign. So rev-vdW-DF2 missed our pass mark (0.2 eV and 25%, with differences under 50% off and 85% right in sign). RPBE met it. Trends between faces are barely tested. No measured case had a halogen, a precursor or a large ligand, or was on Mo or a silicide.", "A random 162 steps were searched again on PET-MAD alone, about three times as hard and from another seed. In rev-vdW-DF2 its top was over 0.1 eV lower (about 14% of a typical barrier) in 24, and that much higher in 11. Only 10 of the lower ones were converged saddles that lead to the products, and those were at most 0.5 eV lower.", "As a test of the program alone, VASP made r²SCAN+rVV10 single points on the same structures for 1099 steps of smaller fragments without spin. Its barriers differed from our DFT code's by a mean 0.004 eV (0.6% of their mean size), and by at most 0.03."], "outcome": "The top is a saddle that was converged on DFT's forces, with a negative curvature along its mode. DFT relaxations from its two sides gave the structures before and after it. Those could stop at 0.05 eV/Å, so either may be a shelf and no true minimum.", "top_above_the_reactants_eV": {"rev-vdW-DF2": 0.08, "r²SCAN+rVV10": 0.1, "optB88-vdW": 0.08, "RPBE": 0.18, "range": "0.10 eV, 91% of their mean size (0.02 eV without RPBE)"}, "top_above_the_free_molecule_eV": {"rev-vdW-DF2": -0.21, "r²SCAN+rVV10": -0.22, "optB88-vdW": -0.2, "RPBE": 0.1, "range": "0.32 eV, 175% of their mean size (0.02 eV without RPBE)", "signs": "differ, but only by RPBE's"}, "reaction_energy_eV": {"rev-vdW-DF2": -1.88, "r²SCAN+rVV10": -2.02, "optB88-vdW": -1.97, "RPBE": -1.72, "range": "0.30 eV, 16% of their mean size (0.14 eV without RPBE)", "signs": "agree"}, "rates": {"about": "By transition-state theory, at kT/h over the highest in free energy of the top and the two sides, with no tunnelling, diffusion or count of equivalent paths. Where two fragments meet, a constant is per site, and is to be multiplied by both coverages. The adsorbate's atoms vibrate harmonically on a rigid slab, with imaginary modes and those under 50 cm⁻¹ raised to that, which understates the entropy of what is loosely bound.", "°C": [200, 300, 400], "forward": {"rev-vdW-DF2_zero_point_change_to_the_top_eV": -0.13, "rev-vdW-DF2_prefactor_over_the_top_at_300_°C_per_s": "1.0e+12", "log10_rate_constant_per_s": {"rev-vdW-DF2": [12.6, 12.5, 12.4], "r²SCAN+rVV10": [12.4, 12.3, 12.3], "optB88-vdW": [12.5, 12.5, 12.4], "RPBE": [11.5, 11.6, 11.7], "range": [1.1, 0.9, 0.7], "range_without_RPBE": [0.2, 0.2, 0.1]}}, "backward": {"rev-vdW-DF2_zero_point_change_to_the_top_eV": -0.07, "rev-vdW-DF2_prefactor_over_the_top_at_300_°C_per_s": "1.6e+13", "log10_rate_constant_per_s": {"rev-vdW-DF2": [-7.1, -3.5, -1.0], "r²SCAN+rVV10": [-8.7, -4.8, -2.1], "optB88-vdW": [-8.0, -4.3, -1.6], "RPBE": [-6.3, -2.9, -0.4], "range": [2.4, 1.9, 1.7], "range_without_RPBE": [1.6, 1.3, 1.1]}}, "from_the_gas": {"about": "Of an ideal gas that is trapped at every collision, and then either leaves or takes this step, on 15 sites a nm².", "collisions_per_site_and_s_at_10_Pa": [18000.0, 16000.0, 15000.0], "log10_chance_per_collision": {"rev-vdW-DF2": [0.0, -0.1, -0.2], "r²SCAN+rVV10": [0.0, -0.1, -0.2], "optB88-vdW": [0.0, -0.1, -0.2], "RPBE": [-2.2, -2.1, -2.1], "range": [2.2, 2.0, 1.9], "range_without_RPBE": [0.0, 0.0, 0.0]}}}, "in_rev-vdW-DF2": {"apart": {"HF*": "F to 1 Al", "F*": "F to 2 Al", "H*": "H to 2 Al"}, "along_the_path": {"before": {"eV_against_the_top_on_the_structures_mesh": -0.08, "parting_F1–H2_Å": 0.98, "bonded": "F to 1 Al"}, "top": {"eV_against_the_top_on_the_structures_mesh": 0.0, "parting_F1–H2_Å": 1.16, "bonded": "F to 1 Al"}, "after": {"eV_against_the_top_on_the_structures_mesh": -1.47, "parting_F1–H2_Å": 3.03, "bonded": "F to 1 Al; H to 1 Al and 1 Zr"}}, "at_the_top": {"bonds_to_the_slab_Å": {"F1–Al(s)": [1.95]}, "own_bonds_Å": {"F1–H2": 1.16}, "bader_charge_e": -0.57, "bader_charges_e": {"F1": -0.82, "H2": 0.25}, "work_function_eV": {"clean": 4.21, "with_it": 4.31}, "largest_move_of_a_slab_atom_Å": 0.15, "wavenumbers_cm-1": "743i 115 169 442 592 823", "structure_Å": "F1 0.00 0.00 1.42; H2 -0.77 0.58 0.78; Al(s) 0.82 -0.73 -0.19"}}, "notes": ["No barrier was sought between the gas and its adsorbed state."], "run_times": ["a search for a fragment's poses with the learned potential PET-MAD (86 atoms): 133 s on 16 vCPUs (Intel Xeon).", "a search for a step's saddles with the learned potential PET-MAD (86 atoms): 872 s on 16 vCPUs (Intel Xeon).", "rev-vdW-DF2 search for a saddle and its ends in our DFT code, with the learned potential PET-MAD choosing the steps (86 atoms): 1,307 s on 16 vCPUs (Intel Xeon).", "rev-vdW-DF2 relaxation of a slab in our DFT code (84 atoms): 34 s on 16 vCPUs (Intel Xeon).", "rev-vdW-DF2 single point on a slab in our DFT code, with a search for lower electronic states, 3 runs (84 to 86 atoms): 63 to 272 s each on 16 vCPUs (AMD EPYC, Intel Xeon).", "r²SCAN+rVV10 single point on a slab in our DFT code, with a search for lower electronic states, 2 runs (84 to 86 atoms): 99 to 171 s each on 16 vCPUs (AMD EPYC, Intel Xeon).", "optB88-vdW single point on a slab in our DFT code, with a search for lower electronic states, 2 runs (84 to 86 atoms): 56 to 91 s each on 16 vCPUs (AMD EPYC).", "RPBE single point on a slab in our DFT code, with a search for lower electronic states, 2 runs (84 to 86 atoms): 21 to 31 s each on 16 vCPUs (AMD EPYC).", "searches for saddles and their ends with a learned potential, and not DFT (86 atoms): 17 s on one shared H100.", "rev-vdW-DF2 force constants of an adsorbate by finite differences in our DFT code (86 atoms): 162 s on 16 vCPUs (Intel Xeon)."]}